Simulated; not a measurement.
{"formula": "La3Cu3Sb4", "space_group": "I-43d", "property": "point defect", "of": {"defect": "C on Sb's site"}, "method": {"name": "HSE06 supercell at one k-point, with the atoms held where r²SCAN left them after a search in PBEsol, and corrected for its size", "program": "VASP 6.6.1, with our DFT code for the band gap and the permittivities, our DFT code for the step to the valence-band top, and pydefect 0.10.1 for the correction", "known_error": "Only two deep acceptors' levels were checked, which were 0.06 and 0.13 eV deeper than measured. Any check of this hybrid's levels against measurement, here or in the notes, used r²SCAN's step from the supercell's highest filled level to the valence-band top. None was repeated with the hybrid's own step, which is used here. That step is calculated in our DFT code, and is taken to be the same in VASP."}, "notes": ["Only the nearest neighbours are listed, so longer bonds may be left out."], "caution": "Some of these results are doubtful; see the notes after them.", "values": {"host_band_gap_eV": 0.54, "stable_charges": [0, -1], "transition_levels": [{"charges": "0/-1", "above_valence_band_eV": null, "below_conduction_band_eV": null}]}, "structure": {"cell": {"a": 9.888}, "sites": [["La", "12a", 0.375, 0, 0.25], ["Cu", "12b", 0.875, 0, 0.25], ["Sb", "16c", 0.0779, 0.0779, 0.0779]], "relaxed_in": "r²SCAN", "starting_structure": "a calculated one from the Materials Project"}, "ground_state": {"method": "r²SCAN", "program": "our DFT code", "energy_above_hull_meV_per_atom": 0, "magnetic_order": "none"}, "notes_on_the_results": {"notes": ["Charges from +1 to −1 were calculated, in a supercell of 60 atoms whose images lie 9.9 Å apart. There, at one mean-value k-point, away from Γ, VASP relaxed ten defect structures with PBEsol, and then, with r²SCAN, the best at each charge that the defect held. A relaxation stops, often at its first step in the second functional, once it is predicted to gain under 4 meV more in the first or 8 meV in the second, and that gain is counted. One that runs out of steps may have up to 50 meV left. The size correction (after Kumagai and Oba) uses a static permittivity of 25, from our DFT code's perturbation theory with r²SCAN. That functional gives this crystal a direct gap of only 0.43 eV, so the permittivity is a rough one, from a coarse k-mesh that avoids the points of high symmetry.", "VASP then ran HSE06 on three of the defect's structures and on the perfect cell, with the atoms held. Those are the states that were stable in r²SCAN or might become so, and the hybrid hasn't tested any other charge. The valence-band top is the perfect cell's highest level, moved by HSE06's own step from its k-point to the true top, and the gap of 0.5 eV is HSE06's by our DFT code. These values leave out spin–orbit coupling, which narrows the ground state's gap by 0.10 eV. The step from the perfect cell's highest filled level to the valence-band top is 0.20 eV, by two HSE06 runs in our DFT code on r²SCAN's structures: the perfect supercell at its one k-point, and the crystal's own cell on a k-mesh. Having only one k-point shifts that level, usually downwards through the exact exchange, and counting the step from it cancels that error.", "A carrier is widely spread in the hybrid. In so small a cell its exchange with itself and the size correction then make its level too deep, so that isn't settled. In our tests such acceptors came out 0.15 to 0.35 eV deeper than measured.", "As the Fermi level rises through the gap, the defect's charge goes from 0 to −1. (0/−1) isn't settled, and came out 0.12 eV above the valence-band top and 0.42 eV below the conduction-band bottom. No positive state was found to be stable in the gap (though the crossing (+1/0) lies only 0.21 eV inside the valence band).", "Counting from the valence-band top, the study from r²SCAN's energies, in the same gap, has (0/−1) at 0.05 eV.", "At a charge of −1, it has 3 Cu at 1.86 to 2.10 Å and 4 La at 2.66 to 3.64 Å, where Sb had 3 Cu at 2.74 Å and 6 La at 3.36 to 3.48 Å (of which 2 La are now 4.29 Å away), and lies 0.8 Å off the site, and one Cu atom has moved 2.0 Å towards the defect's site. At a charge of 0, with one unpaired electron and 39% of the atoms' spin on one C and five Sb, it has 3 Cu at 1.85 to 2.15 Å and 3 La at 2.56 to 3.09 Å, where Sb had 3 Cu at 2.74 Å and 6 La at 3.36 to 3.48 Å (of which 3 La are now 3.76 to 4.38 Å away), and lies 0.9 Å off the site, and one Cu atom has moved 2.1 Å towards the defect's site.", "At a charge of 0 a carrier has a wide orbital, which in so small a cell gains up to 0.09 eV too much by exchange with itself, so it may be bound that much less.", "Much of the conduction-band bottom lies on La, whose 4f levels r²SCAN misplaces, so the defect's levels are less sure than usual.", "The remaining notes are on the crystal's structure and ground state.", "The ground state's band edges weren't searched for again with spin–orbit coupling, so its gap with that may be too wide.", "In r²SCAN, a gap as narrow as this crystal's is often half the real one, or less."]}, "run_times": {"this_property": ["Our DFT code, r²SCAN single point (20 atoms, 3×3×3 k-mesh): 12 s on 4 vCPUs (Intel Xeon 6975P-C).", "Our DFT code, HSE06 single point with band energies (20 atoms, 32 k-points, bands at 1 k-point): 5.2 min on 16 vCPUs (Intel Xeon).", "Our DFT code, r²SCAN single point with band energies (20 atoms, 4×4×4 k-mesh, bands at 4 k-points): 39 s on 4 vCPUs (Intel Xeon).", "Our DFT code, r²SCAN DFPT permittivity and Born charges with their ground state (20 atoms, 3×3×3 k-mesh): 15 min on 16 vCPUs (Intel Xeon).", "Our DFT code, r²SCAN DFPT Γ-point phonons with their ground state (20 atoms, 3×3×3 k-mesh): 24 min on 16 vCPUs (AMD EPYC).", "pydefect, finite-size charge corrections, 10 runs: 2 to 3 s each on 4 vCPUs (AMD EPYC), summing to 23 s.", "Our DFT code, HSE06 single point of the perfect supercell for the step to the valence-band top (60 atoms, 1 k-point): 60 s on 16 vCPUs (Intel Xeon).", "Our DFT code, HSE06 single point with band edges for the step to the valence-band top (20 atoms, 64 k-points): 2.1 min on 16 vCPUs (Intel Xeon).", "Its runs, timed or not, include those on the perfect crystal, and the semilocal search for the defect's structures."]}}